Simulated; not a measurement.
{"formula": "Sr2FeInO5", "space_group": "Cmc2_1", "property": "altermagnetism and spin splitting", "method": {"name": "r²SCAN+U (U = 2.5 eV on Fe)", "program": "dft", "known_error": "Its classing of a given order agreed with a second analysis for all 137 antiferromagnets in our tests, so it is as sure as the calculated order and structure."}, "notes": ["The remaining notes are on the crystal's structure and ground state.", "In our tests on oxides, the gap in r²SCAN with a U missed measured ones by 0.5 eV on average, and was about as often too wide as too narrow.", "r²SCAN+U can choose the wrong magnetic order, or give one to a crystal that really has none."], "caution": "The crystal's structure or ground state is in some doubt; see the notes after the results.", "structure": {"cell": {"a": 3.328, "b": 14.189, "c": 10.471}, "sites": [["Sr", "4a", 0, 0.1179, 0], ["Sr", "4a", 0, 0.1328, 0.4223], ["Fe", "4a", 0, 0.4925, 0.2351], ["In", "4a", 0, 0.2168, 0.703], ["O", "4a", 0, 0.0544, 0.6729], ["O", "4a", 0, 0.286, 0.0661], ["O", "4a", 0, 0.2976, 0.3367], ["O", "4a", 0, 0.3752, 0.6983], ["O", "4a", 0, 0.4998, 0.9128]], "relaxed_in": "r²SCAN+U (U = 2.5 eV on Fe)", "starting_structure": "a calculated one from the Alexandria database"}, "values": {"is_altermagnet": false, "largest_spin_moment_within_a_sphere_μB": 3.72, "best_other_order_less_best_altermagnet_meV_per_magnetic_atom": -83}, "ground_state": {"method": "r²SCAN+U", "program": "dft", "energy_above_hull_meV_per_atom": 42, "magnetic_order": "antiferromagnetic"}, "notes_on_the_results": {"notes": ["In the calculated order, spins are opposed in all of the Fe–Fe pairs at 3.33 Å. The real crystal's pattern can be another.", "It isn't an altermagnet, since a translation takes one spin's atoms to the other's, which makes the two spins' bands the same at every k-point. Of the orders that were searched, the best altermagnet lies 83 meV per Fe higher. That compares the best order of each sort on the structure and k-points of the search's rougher runs, and so leaves out what each gains by relaxing.", "The remaining notes are on the crystal's structure and ground state.", "The crystal's relaxation moved far from the starting structure."]}}